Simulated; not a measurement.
{"formula": "BaGeTeO6", "space_group": "P-6c2", "property": "point defect", "of": {"defect": "Al on Ge's site"}, "method": {"name": "r²SCAN supercell at one k-point, searched from several starting structures in PBEsol, relaxed in VASP, given its energies by single points in our DFT code, corrected for its size, and set against HSE06's band edges", "program": "VASP 6.6.1 for the supercells' structures, with our DFT code for their energies, our DFT code for the band edges and the permittivity, and pydefect 0.10.1 for the correction", "known_error": "Twenty-four acceptors' levels were 0.26 eV from measured ones on average, and mostly too deep, and localised holes were up to 0.8 eV too deep; formation energies were 0.5 eV off for Schottky and Frenkel pairs, nearly all in halides, and a like calculation of neutral oxygen vacancies was 0.8 eV off. All those tests but the oxygen vacancies' had VASP's energies for the supercells, and not our DFT code's. The cells weren't relaxed again in our DFT code, which would usually change the energies only slightly. A capture's relaxation and emission peak are more sensitive to that."}, "notes": ["Charges from +1 to −1 were calculated, in a supercell of 72 atoms whose images lie 10.2 Å apart. There, at one mean-value k-point, away from Γ, VASP relaxed eleven defect structures with PBEsol, and then, with r²SCAN, the best at each charge that the defect held. A relaxation stops, often at its first step in the second functional, once it is predicted to gain under 4 meV more in the first or 8 meV in the second, and that gain is counted. One that runs out of steps may have up to 50 meV left. The size correction (after Kumagai and Oba) uses a static permittivity of 7.7 to 9.7 by axis.", "The remaining notes are on the crystal's structure and ground state.", "The gap in r²SCAN is typically 20 to 30% too narrow, by our tests."], "caution": "Some of these results are doubtful; see the notes after them.", "structure": {"cell": {"a": 5.109, "c": 11.669}, "sites": [["Ba", "2b", 0, 0, 0.25], ["Ge", "2c", "1/3", "2/3", 0], ["Te", "2e", "2/3", "1/3", 0], ["O", "12l", 0.0039, 0.3885, 0.093]], "relaxed_in": "r²SCAN", "starting_structure": "a calculated one from the Open Quantum Materials Database"}, "values": {"host_band_gap_eV": 4.95, "stable_charges": [0, -1], "further_charges_may_be_stable": true, "transition_levels": [{"charges": "0/-1", "above_valence_band_eV": 1.78, "below_conduction_band_eV": 3.17, "kind": "hole localised at the defect"}], "formation_energy_with_fermi_level_at_valence_band_top_eV": {"+1": null, "0": 1.18, "-1": 2.96}, "formation_energy_with_fermi_level_in_mid_gap_eV": 0.48, "growth_for_these_energies": {"favours_the_defect": "most", "chemical_potentials_from_elements_at_0_K_eV": {"Al": -6.64, "Ge": -3.78}, "in_equilibrium_with": ["O₂ gas at 1000 K and 1 bar", "solid BaTeO₄ from the Materials Project", "solid Ba₇Al₆₄O₁₀₃ from the Materials Project", "solid Al₂TeO₆ (structure by analogy)"]}, "unpaired_electrons": {"0": 1, "-1": 0}, "capture_of_a_carrier": {"charge_before": 0, "captures": "electron", "zero_phonon_line_eV": 3.17, "relaxation_energy_eV": 1.59, "mean_phonon_energy_meV": 67, "huang_rhys_factor": 23.7, "classical_barrier_to_nonradiative_capture_eV": 0.39, "emission_peak_if_radiative_eV": 1.57, "emission_width_at_300_K_eV": 0.83}}, "ground_state": {"method": "r²SCAN", "program": "our DFT code", "energy_above_hull_meV_per_atom": 0, "magnetic_order": "none"}, "notes_on_the_results": {"notes": ["Aligned by the mean electrostatic potential, HSE06's valence-band top lies 0.79 eV below r²SCAN's, and its conduction-band bottom 0.33 eV above r²SCAN's, whose gap is 3.82 eV with the supercell's settings. These values leave out spin–orbit coupling, which hardly changes the ground state's gap. Unless it is said below, a deep level stays put while those edges move, so its depth changes by that edge's shift.", "The formation energies and levels are from single points in our DFT code with r²SCAN, at the same k-point, on the structures that VASP relaxed: the perfect cell's and the defect's at charges of +1, 0 and −1, and also as the trapped hole distorts it. The elements' energies are our DFT code's too, as the chemical potentials are. The structures, the spins, the orbitals that decide which states count and the relaxation that follows a capture are VASP's. So are r²SCAN's own gap and band edges above, and the energy by which the perfect crystal traps a carrier, which therefore compares only roughly with the energies here.", "At the level (0/−1) the hole is localised on a pair of O that were 2.46 Å apart. Its energy is taken from the orbital that it empties, in the distorted cell with that orbital filled, since r²SCAN would spread it out, and moves with the valence-band top from r²SCAN to HSE06. It isn't known whether the defect can turn positive, since no starting structure put a second hole into the first one's distortion.", "At a charge of −1, it has 6 O at 1.91 Å, where Ge had 6 O at 1.91 Å. At a charge of 0 the defect has the localised hole. It is shared by two O, which close from 2.46 to 2.18 Å and hold 46% of its orbital each.", "At a charge of +1 it or the atoms near it can rearrange, but the best such structure that was found didn't come out stable: it has 6 O at 1.81 to 1.97 Å, where Ge had 6 O at 1.91 Å, and lies 0.3 Å off the site, and two O have formed a bond of 1.57 Å.", "At a charge of 0 the defect can capture an electron from the conduction-band bottom, which frees 3.17 eV. The atoms then move, by 2.7 amu^½ Å in mass-weighted distance, and give 1.59 eV to phonons, so the emission peaks at 1.57 eV. Of that relaxation, 0.37 eV is the correction for the cell's size, mostly for the ions' polarisation beyond it. The motion and its forces are only those within the cell. By the forces that set off that motion, the phonons' mean energy is 67 meV, and so the Huang–Rhys factor is 24. That makes the band 0.77 eV wide at half its height in the cold, and 0.83 eV at 300 K. The two states' parabolas cross 0.39 eV up, which is the classical barrier to capture without light. Any error in HSE06's gap passes into these energies. Stiff modes rule the phonons' mean energy, so the Huang–Rhys factor is a lower bound. The electron is taken from its band's edge, though by this method it first traps itself in this crystal, by 0.46 eV, which would lower the zero-phonon line by as much. In our tests in GaN, this method's emission peaks were 0.15 to 0.9 eV too low.", "By this method a hole also traps itself in the perfect crystal, by 0.85 eV, so no more than the rest of its depth binds it to the defect.", "O₂ is taken as no richer than at 1000 K and 1 bar, and all else is at 0 K. With the Fermi level less than 1.99 eV below the conduction-band bottom its energy is below zero, so it would form until it had pushed the Fermi level back.", "Only the nearest neighbours are listed, so longer bonds may be left out. HSE06 often makes so wide a gap too narrow, by a few tenths of an eV or, in the widest, by over 2 eV, so levels may lie further from one edge or both than is given, and one just inside the true gap may be missed. The edges' error also passes into the formation energies of charged states, and of those with a shallow or localised carrier.", "With two or more holes, this defect may have a lower structure than the search found, since two O atoms can then bond, and not every pair was tried. So the values that this is likeliest to change aren't given, and the others are for the structures that were found."]}, "run_times": {"this_property": ["Our DFT code, r²SCAN single point, 6 runs: from 15 s (18 atoms, 50 k-points) to 1.7 min (72 atoms, 1 k-point, spin-polarised) on 4 vCPUs, summing to 4.3 min.", "Our DFT code, HSE06 single point with band energies (18 atoms, 32 k-points, bands at 1 k-point): 45 s on 16 vCPUs (AMD EPYC).", "Our DFT code, r²SCAN single point with band energies, 2 runs (18 atoms, 108 k-points): 17 s (bands at 14 k-points) and 20 s (bands at 4 k-points) on 4 vCPUs.", "Our DFT code, r²SCAN DFPT Γ-point phonons, permittivity and Born charges with their ground state (18 atoms, 50 k-points, further k-points of its own for the field's response): 74 s on 16 vCPUs (Intel Xeon).", "pydefect, finite-size charge corrections, 18 runs: 2 to 4 s each on 4 vCPUs (AMD EPYC), summing to 45 s.", "Its runs, timed or not, include those on the perfect crystal, and any on an element, but not those behind its hull of competing phases."]}}